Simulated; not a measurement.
{"formula": "Ni3S2", "space_group": "R32", "property": "relaxed structure and ground state", "method": {"name": "r²SCAN-L", "program": "VASP 6.6.1", "in_general": "The crystal is relaxed with density functional theory in VASP, a plane-wave PAW code, using r²SCAN-L, a meta-GGA functional that takes the density's Laplacian in place of the orbitals' kinetic energy, with spin. DFT starts from a learned potential's guess (PET-MAD or PET-OMat) where that lies near the starting structure, and from the starting structure too where the guess goes far. A few collinear magnetic orders are tried wherever a moment survives, and the relaxation keeps the starting symmetry unless such an order lowers it. All this is at 0 K, for perfectly ordered crystals, without zero-point energy, spin–orbit coupling, a Hubbard U or long-range dispersion forces. VASP gives the energies, forces and stresses, and our own optimiser moves the atoms and the cell, with the stress corrected for the finite cutoff. With moments it converges badly in VASP at these settings. In our tests on 16 small magnets a tenth of its runs failed, and only four crystals had a result after four or more hours on 16 CPUs. Four elements that it doesn't take here converged in it to energies that seem too low by over 0.1 eV per atom, and a compound could do the same.", "caveats": ["In our tests this functional took one or more elements, which it isn't run on, to energies that seem too low by over 0.1 eV per atom. A compound could do the same."]}, "values": {"volume_Å3_per_atom": 13.41, "density_g_per_cm3": 5.95, "formation_energy_eV_per_atom": -0.384, "band_gap_eV": 0.0, "magnetic_order": "none"}, "structure": {"cell": {"a": 5.719, "c": 7.102}, "sites": [["Ni", "9d", 0.7451, 0, 0], ["S", "6c", 0, 0, 0.2465]], "relaxed_in": "r²SCAN-L", "starting_structure": "a measured one from the Crystallography Open Database", "before_relaxation": {"space_group": "R32", "cell": {"a": 5.746, "c": 7.135}, "sites": [["Ni", "9d", 0.747, 0, 0], ["S", "6c", 0, 0, 0.245]]}}, "measured": ["Measured at an unlisted temperature: a = 5.746 Å and c = 7.135 Å (Fleet, American Mineralogist 62, 341, 1977; COD 9000564). The relaxed volume is 1.4% smaller. In the measured cell, the relaxed fractional coordinates put every atom within 0.02 Å of its measured place."], "notes_on_the_results": {"notes": ["Relaxed Ni₃S₂: space group R32, 5 atoms in the primitive cell, 13.41 Å³ per atom, 5.95 g/cm³", "Neighbours: Ni has 4 S (2 at 2.25 and 2 at 2.28 Å) and 4 Ni (2 at 2.49 and 2 at 2.52 Å) [NiS₄ tetrahedron, angles 100 to 128°]. S has 6 Ni (3 at 2.25 and 3 at 2.28 Å).", "Formation energy: −0.384 eV per atom, from ferromagnetic fcc Ni (space group Fm-3m) and orthorhombic S₈ (space group Fddd).", "Magnetism: no moments. No lower state came from starting with parallel spins.", "Band gap (r²SCAN-L): none, so it is a metal. The density of states at the Fermi level, averaged over about 0.1 eV, is 0.44 per eV per atom."]}, "run_times": {"this_calculation": ["The learned potential PET-OMat, first guess at the structure, which DFT may not use (5 atoms): 16 s on 4 vCPUs (Intel Xeon).", "VASP, r²SCAN-L single point, 5 runs (5 atoms): from 56 s (108 k-points, spin-polarised, light settings) to 4.2 min (500 k-points, spin-polarised, light settings) on 4 vCPUs, summing to 12 min.", "The learned potential PET-OMat, finite-difference Hessian to precondition DFT's relaxation (5 atoms): 9 s on 4 vCPUs (Intel Xeon).", "VASP, r²SCAN-L relaxation (5 atoms, 500 k-points, 4 steps): 3.2 min on 16 vCPUs (AMD EPYC).", "VASP, r²SCAN-L single point with band energies (5 atoms, 686 k-points, bands at 182 k-points): 1.7 min on 16 vCPUs (Intel Xeon).", "Together these used 2.1 vCPU-hours."]}}